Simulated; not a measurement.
{"formula": "Ba3In2Sn2", "space_group": "Immm", "property": "plasma frequency and Fermi velocity", "method": {"name": "r²SCAN", "program": "The DFT code and BoltzTraP2 26.3.1", "known_error": "In our tests on 28 metals, its plasma frequencies missed the measured ones by 13% in the median and were mostly too high, most of all in the magnets Fe and FeSn, at 1.7 and 2.6 times the measured."}, "notes": ["BoltzTraP2 interpolated the bands from 346 irreducible k-points. The sums over the Fermi surface are at 300 K, without spin–orbit coupling. The plasma frequency is Drude's, unscreened. All electrons are taken to have one mean free path λ, which isn't calculated. Correlations that make electrons heavier are left out."], "structure": {"cell": {"a": 4.757, "b": 5.287, "c": 21.412}, "sites": [["Ba", "2a", 0, 0, 0], ["Ba", "4j", 0.5, 0, 0.1832], ["In", "4i", 0, 0, 0.4352], ["Sn", "4j", 0.5, 0, 0.3578]], "relaxed_in": "r²SCAN", "starting_structure": "a calculated one from the Alexandria database"}, "values": {"plasma_frequency_eV": 2.0, "rms_fermi_velocity_1e5_m_per_s": 4.0, "resistivity_times_mean_free_path_1e-16_ohm_m2": 52.3, "lowest_plasma_frequency_eV": 0.7, "highest_plasma_frequency_eV": 2.64, "resistivity_times_mean_free_path_along_best_axis_1e-16_ohm_m2": 29.6, "resistivity_times_mean_free_path_along_worst_axis_1e-16_ohm_m2": 470}, "ground_state": {"method": "r²SCAN", "program": "dft", "energy_above_hull_meV_per_atom": 18, "magnetic_order": "none"}, "notes_on_the_results": {"notes": ["The plasma frequency is 2.64 eV along a, 2.14 along b and 0.70 along c, with a root mean square of 2.00. On their own k-mesh, these sums have 0.37 states per eV and atom at the Fermi level.", "The resistivity times λ is 29.6 × 10⁻¹⁶ Ω m² along a, 46.4 along b and 470 along c, with a harmonic mean of 52.3."]}, "run_times": {"this_property": ["r²SCAN single point with band energies (7 atoms, 160 k-points, bands at 62 k-points): 25 s on 4 vCPUs (AMD EPYC).", "r²SCAN single point with band energies, 4 runs (7 atoms, 160 k-points): from 11 s (bands at 130 k-points) to 23 s (bands at 320 k-points) on 16 vCPUs (AMD EPYC), summing to 76 s.", "BoltzTraP2, band interpolation and Boltzmann transport, 3 runs (7 atoms, 3 bands): from 3 s (62 irreducible k-points) to 3 s (346 irreducible k-points) on 4 vCPUs (AMD EPYC), summing to 9 s.", "Together these used 23 vCPU-minutes."]}}